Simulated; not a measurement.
{"material": "amorphous SiO₂/largely crystalline HfO₂ with an oxide layer of 75% Ba and 25% Ca", "family": "dipole layers between amorphous silica and largely crystalline hafnia", "design": {"dopant": "Ca", "codopant": "Ba", "share": 75}, "added_cations_1e14_per_cm2": {"Ba": 5.44, "Ca": 1.81}, "method": "Learned potentials made this structure. NEP89 quenched the two films, and PET-MAD relaxed them, and then, with every mass set to 25 u, melted the middle of the stack at 5000 K, held it at 3200 K for 4.5 ps, cooled it to 1400 K in 9 ps and then to 100 K, and relaxed it. r²SCAN at 500 eV (PAW, Γ point, dipole correction) then relaxed it for up to 12 steps, towards 0.12 eV/Å. Atoms tagged 0 stayed where the potentials put them, and those tagged 2 moved as one body. The undoped stacks' and crystalline oxides' values were calculated beforehand in the DFT code, with the same PAW files. A threshold shift is the vacuum step of a blank, which is the same stack with a layer of HfO₂, less this stack's.", "check_against_measurements": "This method missed its check: for six elements, differences between mean shifts were 0.32 V off, where 0.25 was allowed and predicting no change gives 0.44. That supports a large change's direction, and not its size. The other quantities are unchecked. No measured shift was compared for Ba. No measured shift was compared for Ca.", "limits": "There is no silicon channel, gate metal or fixed charge, and the layer was put at the interface by hand. The potentials have no explicit long-range electrostatics. PET-MAD's energies favour large dipoles more than r²SCAN's do, so it probably exaggerates differences between layers. The slab's free faces can set its gap. The melt's height is fixed by an assumed volume for each oxide, which the added thickness mostly repeats.", "note": "This is one small glass. Its step scatters from glass to glass by 0.6 to 1.2 V, depending on the layer, so only the mean of many is a prediction. A state's shares are as the DFT code divides it among the atoms, and another division would give other shares.", "zero_of_the_shifts": "The blank only adds HfO₂ to HfO₂, which should shift nothing, yet its vacuum step lies 0.26 ± 0.05 V from that of the stack with no layer, for an unknown cause. So the zero of these shifts is unsure by about that much, and those from the blank were mostly more negative than the measured ones.", "threshold_shift_of_all_cells_V": {"mean": -1.33, "standard_error": 0.085, "cells": 128, "mean_from_the_stack_with_no_layer": -1.065}, "r2SCAN": {"vacuum_step_hafnia_less_silica_eV": -1.673, "slab_gap_eV": 3.899, "highest_filled_state_shares": {"Si": 0.0, "O": 0.93, "Hf": 0.04, "Ca": 0.02, "Ba": 0.01}, "lowest_empty_state_shares": {"Si": 0.0, "O": 0.4, "Hf": 0.6, "Ca": 0.0, "Ba": 0.0}, "threshold_shift_V": 0.129, "largest_force_left_eV_per_angstrom": 0.096, "dopants": {"Ba": {"effective_coordination_number": 5.11, "oxygen_bond_angstrom": 2.675, "share_of_its_oxygens_on_Si": 0.46, "share_of_its_oxygens_on_Hf": 0.58}, "Ca": {"effective_coordination_number": 4.05, "oxygen_bond_angstrom": 2.284, "share_of_its_oxygens_on_Si": 0.67, "share_of_its_oxygens_on_Hf": 0.33}}, "Si_O_Si_bridges": 43, "oxygens_on_one_Si": 10, "O_O_bonds": 0}, "structure_from_the_learned_potentials": {"cell_angstrom": [10.5, 10.5, 29.0], "elements": "Si O Si Si Si O O O O Si O O Si O O O O O Si O O Si O O Si Si O Si O Si O O O O Si O O Si O Si O O O Si Si O Si Si Si O Si O O O Si O O O O O O O O Si O O O O O Si O O Hf O Hf O O O O O O Hf O O O Hf Hf O Hf O O Hf Hf Hf O O Hf O Hf O O Hf Hf Hf O Hf O O O Hf O O Hf Hf Hf O O O O O O Hf O O Hf O O O O O O O O O O Hf O O Hf Hf O O O O Ca Ba O Ba O Ca Ba Ba O Ba O O Ba O O O", "tags": "0000100111000100000111001101100111011011100001101100001110011011110010002212121222122121222221112111211221222211221221211221112222211111121111111111111111111111", "positions_angstrom": [[8.664, 9.329, 6.059], [10.185, 8.838, 5.998], [7.684, 6.596, 5.912], [7.259, 2.282, 8.338], [9.339, 8.459, 10.883], [2.057, 10.131, 5.98], [5.978, 1.662, 7.545], [4.621, 4.801, 13.025], [7.18, 4.71, 12.587], [2.789, 2.392, 8.888], [9.453, 3.037, 5.066], [3.985, 9.291, 7.456], [4.941, 5.082, 6.086], [1.924, 9.785, 10.347], [10.035, 4.465, 7.315], [1.264, 8.725, 8.044], [8.048, 9.364, 7.579], [1.68, 3.224, 8.112], [7.469, 8.053, 8.379], [5.018, 7.972, 12.115], [3.176, 7.68, 9.45], [4.997, 9.476, 11.585], [6.226, 5.941, 5.569], [8.746, 0.332, 5.449], [5.28, 4.332, 9.016], [5.75, 4.274, 12.016], [8.416, 2.32, 7.223], [1.125, 2.176, 11.479], [4.189, 3.168, 9.042], [5.539, 1.998, 5.999], [4.389, 0.881, 5.728], [1.702, 3.341, 14.998], [0.296, 7.839, 10.291], [7.832, 1.434, 9.598], [3.386, 0.126, 6.77], [6.266, 10.415, 11.967], [0.636, 4.97, 9.735], [2.026, 5.938, 5.933], [1.312, 0.841, 12.413], [8.862, 1.129, 10.817], [6.806, 3.749, 8.862], [6.88, 1.986, 5.076], [7.811, 8.13, 5.311], [4.512, 8.522, 8.757], [0.859, 4.606, 8.229], [2.306, 2.099, 10.398], [6.531, 1.409, 12.542], [1.22, 8.806, 6.423], [1.646, 8.417, 9.537], [5.297, 4.994, 10.519], [9.922, 4.499, 5.686], [8.8, 5.603, 5.29], [1.813, 5.718, 7.534], [5.887, 7.891, 8.238], [1.178, 4.327, 13.84], [5.726, 2.626, 11.802], [9.343, 10.087, 10.822], [4.932, 5.23, 7.689], [3.539, 5.602, 5.467], [3.724, 10.346, 12.189], [6.326, 1.508, 14.125], [0.9, 5.006, 5.169], [4.934, 9.527, 9.951], [2.135, 10.011, 11.929], [8.124, 7.97, 9.857], [2.052, 5.689, 13.654], [4.967, 3.49, 5.775], [1.839, 7.519, 5.68], [1.167, 3.507, 12.365], [8.409, 1.913, 5.652], [7.998, 6.759, 7.527], [3.024, 1.074, 8.013], [6.163, 5.297, 22.409], [7.275, 3.547, 22.118], [5.926, 0.247, 15.811], [9.996, 0.044, 21.921], [8.14, 0.328, 19.163], [7.606, 1.798, 23.932], [5.692, 0.155, 18.15], [4.797, 1.794, 23.884], [9.995, 3.54, 21.916], [3.499, 0.044, 23.507], [5.296, 9.24, 14.722], [2.027, 0.043, 22.115], [7.277, 0.049, 22.119], [1.805, 8.662, 17.956], [0.912, 1.794, 22.398], [5.968, 5.259, 20.223], [0.913, 8.794, 22.4], [2.355, 8.795, 23.93], [2.354, 1.797, 23.923], [8.751, 3.544, 23.505], [0.913, 5.293, 22.399], [10.026, 3.673, 19.706], [0.67, 6.908, 18.145], [7.266, 1.66, 16.523], [6.164, 8.798, 22.407], [0.399, 10.167, 18.005], [10.024, 7.042, 19.816], [0.726, 3.92, 18.207], [4.747, 0.047, 21.924], [4.784, 6.915, 19.802], [2.109, 5.385, 18.674], [8.75, 0.046, 23.507], [7.608, 5.295, 23.934], [4.473, 0.264, 19.822], [10.049, 1.795, 23.877], [4.798, 5.296, 23.883], [2.025, 7.044, 22.116], [6.161, 1.797, 22.408], [7.434, 5.308, 16.345], [3.073, 9.886, 18.845], [3.5, 7.043, 23.508], [3.497, 3.544, 23.507], [9.997, 10.38, 19.718], [9.994, 7.043, 21.917], [4.797, 8.794, 23.88], [3.272, 7.155, 18.476], [2.354, 5.294, 23.929], [5.636, 8.836, 20.196], [3.387, 1.942, 19.712], [8.753, 7.044, 23.508], [7.607, 8.8, 23.934], [4.091, 1.031, 15.906], [4.502, 3.596, 19.719], [3.423, 5.282, 20.21], [4.746, 7.044, 21.924], [10.049, 5.292, 23.873], [4.746, 3.544, 21.925], [2.026, 3.546, 22.112], [10.049, 8.789, 23.876], [8.75, 8.466, 19.369], [8.789, 5.518, 19.478], [6.284, 7.048, 18.378], [5.924, 1.867, 20.262], [7.046, 9.014, 18.437], [0.75, 5.328, 20.327], [7.275, 7.048, 22.124], [7.054, 1.857, 18.434], [7.2, 5.154, 18.242], [7.274, 9.212, 16.545], [10.14, 4.866, 13.955], [8.463, 3.251, 18.567], [0.722, 8.75, 20.284], [3.224, 9.815, 14.603], [0.346, 7.44, 14.458], [3.4, 4.098, 17.92], [8.332, 3.39, 14.909], [8.144, 1.597, 12.208], [3.392, 6.375, 11.989], [9.334, 5.149, 11.28], [4.244, 3.605, 15.349], [5.885, 3.58, 18.195], [6.739, 7.354, 14.112], [0.243, 1.768, 20.128], [1.977, 8.73, 16.059], [1.944, 1.774, 17.412], [1.845, 8.761, 12.877], [10.167, 2.097, 10.726], [9.077, 7.792, 12.308]]}, "structure_after_r2SCAN": {"cell_angstrom": [10.5, 10.5, 29.0], "elements": "Si O Si Si Si O O O O Si O O Si O O O O O Si O O Si O O Si Si O Si O Si O O O O Si O O Si O Si O O O Si Si O Si Si Si O Si O O O Si O O O O O O O O Si O O O O O Si O O Hf O Hf O O O O O O Hf O O O Hf Hf O Hf O O Hf Hf Hf O O Hf O Hf O O Hf Hf Hf O Hf O O O Hf O O Hf Hf Hf O O O O O O Hf O O Hf O O O O O O O O O O Hf O O Hf Hf O O O O Ca Ba O Ba O Ca Ba Ba O Ba O O Ba O O O", "tags": "0000100111000100000111001101100111011011100001101100001110011011110010002212121222122121222221112111211221222211221221211221112222211111121111111111111111111111", "positions_angstrom": [[8.664, 9.329, 6.059], [10.185, 8.838, 5.998], [7.684, 6.596, 5.912], [7.259, 2.282, 8.338], [9.329, 8.516, 10.879], [2.057, 10.131, 5.98], [5.978, 1.662, 7.545], [4.633, 4.949, 12.939], [7.187, 4.805, 12.522], [2.801, 2.403, 8.883], [9.453, 3.037, 5.066], [3.985, 9.291, 7.456], [4.941, 5.082, 6.086], [1.892, 9.878, 10.256], [10.035, 4.465, 7.315], [1.264, 8.725, 8.044], [8.048, 9.364, 7.579], [1.68, 3.224, 8.112], [7.469, 8.053, 8.379], [4.991, 8.096, 12.065], [3.171, 7.714, 9.484], [4.976, 9.594, 11.521], [6.226, 5.941, 5.569], [8.746, 0.332, 5.449], [5.29, 4.34, 8.998], [5.754, 4.403, 11.938], [8.416, 2.32, 7.223], [1.102, 2.249, 11.447], [4.2, 3.174, 9.046], [5.539, 1.998, 5.999], [4.389, 0.881, 5.728], [1.711, 3.528, 14.934], [0.288, 7.892, 10.305], [7.821, 1.423, 9.583], [3.386, 0.126, 6.77], [6.245, 10.542, 11.884], [0.651, 4.987, 9.732], [2.026, 5.938, 5.933], [1.285, 0.907, 12.38], [8.866, 1.178, 10.794], [6.814, 3.754, 8.849], [6.88, 1.986, 5.076], [7.811, 8.13, 5.311], [4.512, 8.522, 8.757], [0.859, 4.606, 8.229], [2.311, 2.157, 10.401], [6.504, 1.548, 12.421], [1.22, 8.806, 6.423], [1.636, 8.455, 9.538], [5.311, 5.104, 10.447], [9.922, 4.499, 5.686], [8.8, 5.603, 5.29], [1.813, 5.718, 7.534], [5.887, 7.891, 8.238], [1.147, 4.464, 13.763], [5.731, 2.764, 11.655], [9.345, 10.139, 10.836], [4.932, 5.23, 7.689], [3.539, 5.602, 5.467], [3.697, 10.484, 12.076], [6.236, 1.695, 13.986], [0.9, 5.006, 5.169], [4.93, 9.59, 9.892], [2.119, 10.104, 11.832], [8.13, 7.997, 9.854], [2.005, 5.815, 13.499], [4.967, 3.49, 5.775], [1.839, 7.519, 5.68], [1.087, 3.574, 12.336], [8.409, 1.913, 5.652], [7.998, 6.759, 7.527], [3.024, 1.074, 8.013], [5.867, 5.654, 22.212], [6.979, 3.904, 21.922], [5.772, 0.504, 15.657], [9.7, 0.401, 21.724], [7.906, 0.691, 18.992], [7.309, 2.155, 23.736], [5.481, 0.467, 17.973], [4.5, 2.151, 23.688], [9.699, 3.897, 21.72], [3.203, 0.401, 23.311], [5.114, 9.475, 14.625], [1.731, 0.4, 21.919], [6.98, 0.406, 21.922], [1.548, 9.018, 17.786], [0.615, 2.151, 22.201], [5.692, 5.601, 20.018], [0.617, 9.151, 22.203], [2.058, 9.152, 23.733], [2.058, 2.154, 23.727], [8.455, 3.901, 23.309], [0.617, 5.65, 22.202], [9.77, 4.03, 19.501], [0.403, 7.266, 17.938], [7.07, 1.979, 16.375], [5.868, 9.155, 22.21], [0.164, 10.545, 17.827], [9.77, 7.394, 19.618], [0.447, 4.279, 17.994], [4.451, 0.404, 21.728], [4.516, 7.267, 19.598], [1.85, 5.735, 18.477], [8.454, 0.403, 23.31], [7.311, 5.652, 23.738], [4.237, 0.598, 19.628], [9.752, 2.152, 23.68], [4.501, 5.652, 23.686], [1.729, 7.401, 21.92], [5.864, 2.154, 22.211], [7.147, 5.6, 16.162], [2.862, 10.194, 18.663], [3.203, 7.4, 23.312], [3.201, 3.901, 23.311], [9.755, 10.743, 19.532], [9.698, 7.4, 21.72], [4.501, 9.151, 23.683], [3.011, 7.49, 18.271], [2.058, 5.651, 23.732], [5.38, 9.175, 20.022], [3.146, 2.27, 19.507], [8.457, 7.401, 23.311], [7.311, 9.157, 23.737], [3.96, 1.312, 15.763], [4.228, 3.938, 19.524], [3.149, 5.632, 20.021], [4.45, 7.402, 21.727], [9.753, 5.649, 23.677], [4.45, 3.901, 21.728], [1.73, 3.903, 21.915], [9.753, 9.146, 23.679], [8.51, 8.837, 19.236], [8.533, 5.887, 19.266], [6.025, 7.389, 18.196], [5.66, 2.222, 20.074], [6.823, 9.346, 18.288], [0.488, 5.681, 20.125], [6.979, 7.405, 21.927], [6.803, 2.192, 18.266], [6.934, 5.48, 18.069], [7.142, 9.504, 16.417], [10.116, 4.997, 13.928], [8.178, 3.615, 18.408], [0.481, 9.099, 20.086], [3.066, 10.125, 14.483], [0.287, 7.584, 14.346], [3.142, 4.438, 17.75], [8.197, 3.629, 14.788], [8.135, 1.695, 12.164], [3.381, 6.492, 11.881], [9.361, 5.252, 11.272], [4.252, 3.886, 15.297], [5.615, 3.91, 17.986], [6.618, 7.561, 14.069], [-0.01, 2.135, 19.949], [1.748, 9.105, 15.903], [1.734, 2.115, 17.205], [1.854, 8.835, 12.752], [10.167, 2.139, 10.664], [9.054, 7.87, 12.309]]}, "run_times": ["melt and quench of 2 cells with the learned potential PET-MAD, 64 runs (160 atoms): 2,040 to 4,809 s each on 4 vCPUs (AMD EPYC, Intel Xeon).", "r²SCAN relaxation, 128 runs (160 atoms): 93 to 1,182 s each on 16 vCPUs (AMD EPYC, Intel Xeon).", "HSE06 single point, 4 runs (160 atoms): 399 to 710 s each on 16 vCPUs (AMD EPYC, Intel Xeon)."]}